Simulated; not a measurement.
{"material": "amorphous SiO₂/largely crystalline HfO₂ with an oxide layer of Hg, at 3.6×10¹⁴ cations/cm²", "family": "thinner and thicker dipole layers between amorphous silica and largely crystalline hafnia", "design": {"dopant": "Hg", "codopant": null, "share": 50, "cations": 4}, "added_cations_1e14_per_cm2": {"Hg": 3.63}, "method": "Learned potentials made this structure. NEP89 quenched the two films, and PET-MAD relaxed them, and then, with every mass set to 25 u, melted the middle of the stack at 5000 K, held it at 3200 K for 4.5 ps, cooled it to 1400 K in 9 ps and then to 100 K, and relaxed it. r²SCAN at 500 eV (PAW, Γ point, dipole correction) then relaxed it for up to 12 steps, towards 0.12 eV/Å. Atoms tagged 0 stayed where the potentials put them, and those tagged 2 moved as one body. The undoped stacks' and crystalline oxides' values were calculated beforehand in the DFT code, with the same PAW files. A threshold shift is the vacuum step of a blank, which is the same stack with a layer of HfO₂, less this stack's. The blank's layer has as many cations as this one. What HSE06 adds to the blank is taken from a blank with eight. No cell was tested for whether bonds still join the silica to the hafnia.", "check_against_measurements": "At this dose the method failed its check. With La, Al and Y, mean shifts from the blank were 0.165 V off, where predicting no shift gives 0.166, though the three came out in the measured order. From the stack with no layer, which wasn't the check's zero, they were 0.05 V off. The measured values were interpolated or scaled from other doses, and the other elements and quantities are unchecked at this one. No measured shift was compared for Hg.", "limits": "There is no silicon channel, gate metal or fixed charge, and the layer was put at the interface by hand. The potentials have no explicit long-range electrostatics. PET-MAD's energies favour large dipoles more than r²SCAN's do, so it probably exaggerates differences between layers. The slab's free faces can set its gap. The melt's height is fixed by an assumed volume for each oxide, which the added thickness mostly repeats.", "note": "This is one small glass. Its step scatters from glass to glass by 0.6 to 1.2 V, depending on the layer, so only the mean of many is a prediction. A state's shares are as the DFT code divides it among the atoms, and another division would give other shares.", "zero_of_the_shifts": "The blank only adds HfO₂ to HfO₂, which should shift nothing, yet its vacuum step lies 0.21 ± 0.05 V from that of the stack with no layer, for an unknown cause. So the zero of these shifts is unsure by about that much, and those from the blank were mostly more negative than the measured ones.", "threshold_shift_of_all_cells_V": {"mean": -0.625, "standard_error": 0.087, "cells": 96, "mean_from_the_stack_with_no_layer": -0.365}, "r2SCAN": {"vacuum_step_hafnia_less_silica_eV": -0.611, "slab_gap_eV": 2.166, "highest_filled_state_shares": {"O": 0.94, "Si": 0.0, "Hf": 0.06, "Hg": 0.0}, "lowest_empty_state_shares": {"O": 0.49, "Si": 0.03, "Hf": 0.04, "Hg": 0.44}, "threshold_shift_V": -0.702, "largest_force_left_eV_per_angstrom": 0.076, "dopants": {"Hg": {"effective_coordination_number": 2.9, "oxygen_bond_angstrom": 2.155, "share_of_its_oxygens_on_Si": 0.58, "share_of_its_oxygens_on_Hf": 0.67}}, "Si_O_Si_bridges": 40, "oxygens_on_one_Si": 16, "O_O_bonds": 0}, "structure_from_the_learned_potentials": {"cell_angstrom": [10.5, 10.5, 28.0], "elements": "O Si O Si O O O Si Si Si Si O O O O O O O Si O O O O O O O O Si Si O O O Si Si Si Si O O O O O Si O Si Si O O Si O O O Si Si Si O O Si O O O O O O O O O O Si Si O O Si O O O O Hf O Hf O Hf O O O O O O O Hf O O O O Hf O Hf Hf Hf Hf Hf O O O O O O O O Hf Hf O O O O O O O O Hf Hf O O Hf O Hf O O Hf O Hf O Hf O O Hf O Hf O Hf Hf O Hf O O Hg O Hg Hg Hg O O O", "tags": "11100011011101111000110011011101001011001111000111100000000100000100000112211211111112122112122122112222121111211122211212222222211211212212112211111111", "positions_angstrom": [[6.099, 3.541, 12.174], [5.49, 1.326, 15.119], [6.819, 2.405, 10.092], [8.991, 2.382, 6.487], [5.299, 9.043, 7.386], [9.316, 6.219, 5.401], [4.996, 1.296, 16.634], [9.512, 1.303, 11.416], [4.609, 7.704, 7.969], [1.776, 2.953, 11.044], [6.721, 2.137, 11.694], [1.614, 9.991, 9.904], [9.418, 9.768, 7.748], [9.875, 0.002, 12.353], [6.888, 5.574, 9.699], [5.527, 6.11, 11.843], [4.231, 5.157, 9.776], [3.86, 3.095, 8.274], [1.38, 1.75, 6.846], [6.755, 5.609, 5.394], [2.268, 3.641, 12.409], [4.908, 7.566, 9.591], [10.026, 8.776, 5.4], [5.055, 3.831, 6.135], [6.003, 0.752, 12.009], [8.911, 0.864, 9.962], [8.08, 2.36, 7.841], [5.453, 6.114, 10.205], [6.06, 4.981, 12.902], [0.88, 6.628, 11.838], [10.437, 7.407, 7.599], [8.304, 2.052, 12.227], [5.292, 5.45, 6.067], [2.692, 6.386, 6.418], [2.546, 0.722, 9.48], [8.342, 5.941, 9.027], [5.093, 4.633, 14.184], [9.423, 5.821, 10.261], [0.071, 2.704, 6.759], [8.96, 0.892, 5.782], [1.911, 4.02, 9.814], [9.627, 9.146, 13.264], [0.28, 2.299, 11.225], [10.005, 7.108, 11.123], [9.948, 10.167, 6.25], [8.339, 5.241, 7.586], [8.464, 3.611, 5.568], [7.638, 1.449, 9.099], [7.364, 5.383, 13.762], [9.133, 7.888, 12.304], [4.331, 1.883, 14.14], [4.161, 2.634, 6.752], [5.199, 0.071, 7.901], [8.218, 5.172, 5.967], [0.951, 0.298, 6.248], [2.693, 2.35, 6.08], [10.4, 7.28, 5.968], [2.547, 5.174, 7.511], [3.906, 0.121, 8.879], [10.3, 8.305, 10.05], [8.208, 7.57, 8.868], [5.4, 6.366, 7.434], [3.919, 6.022, 5.384], [6.625, 0.3, 8.609], [1.715, 1.569, 8.409], [2.807, 1.712, 10.746], [4.995, 1.237, 6.775], [9.597, 8.398, 8.598], [3.162, 4.442, 8.839], [3.12, 7.67, 7.312], [1.366, 6.71, 5.566], [9.93, 4.744, 15.615], [9.184, 3.478, 14.913], [1.823, 9.782, 22.612], [1.824, 6.284, 22.616], [0.044, 5.828, 14.627], [4.644, 4.668, 18.393], [1.821, 2.781, 22.612], [7.19, 9.208, 16.133], [10.324, 6.216, 18.941], [4.392, 1.195, 18.463], [3.186, 3.291, 18.07], [5.776, 4.634, 16.779], [5.682, 6.34, 19.07], [7.931, 0.093, 17.3], [4.228, 4.534, 20.603], [5.428, 8.148, 16.517], [9.478, 4.54, 20.601], [2.974, 8.033, 22.188], [0.035, 1.073, 16.851], [5.986, 10.304, 14.815], [9.481, 8.032, 20.603], [3.508, 6.205, 17.794], [2.97, 1.032, 22.185], [6.749, 1.035, 20.799], [1.406, 6.918, 13.714], [0.388, 9.782, 21.083], [5.639, 6.284, 21.087], [4.495, 7.918, 18.396], [9.557, 7.936, 18.364], [9.475, 1.038, 20.6], [1.503, 4.534, 20.798], [9.514, 9.786, 22.551], [9.512, 2.786, 22.552], [8.644, 5.222, 16.579], [9.516, 6.284, 22.558], [6.799, 2.313, 15.007], [8.604, 9.529, 14.505], [1.273, 9.789, 17.335], [9.484, 4.394, 18.449], [6.753, 4.535, 20.797], [2.455, 0.888, 17.857], [0.209, 2.78, 18.931], [3.273, 8.273, 13.111], [4.224, 1.033, 20.602], [7.075, 6.283, 22.615], [4.265, 9.785, 22.56], [0.375, 4.324, 16.89], [3.265, 3.591, 14.075], [8.22, 1.034, 22.184], [5.272, 9.859, 18.921], [4.265, 6.281, 22.556], [8.224, 8.033, 22.187], [1.508, 8.033, 20.796], [2.971, 4.531, 22.186], [7.072, 2.786, 22.614], [6.755, 8.032, 20.798], [5.635, 2.785, 21.086], [7.074, 9.782, 22.613], [9.178, 1.191, 18.405], [0.168, 8.259, 16.793], [5.636, 9.783, 21.087], [8.239, 2.878, 18.137], [10.496, 9.803, 18.917], [0.385, 2.784, 21.083], [2.804, 5.7, 14.47], [8.222, 4.534, 22.186], [1.499, 1.033, 20.796], [1.589, 2.632, 17.208], [0.387, 6.285, 21.087], [2.801, 8.794, 17.865], [7.102, 4.258, 15.438], [4.23, 8.039, 20.605], [4.262, 2.783, 22.555], [4.752, 9.833, 12.797], [7.912, 7.857, 17.398], [4.252, 6.77, 15.495], [8.959, 1.314, 14.869], [2.358, 9.034, 11.454], [0.562, 8.731, 13.892], [1.979, 2.863, 15.317], [5.502, 2.766, 19.042]]}, "structure_after_r2SCAN": {"cell_angstrom": [10.5, 10.5, 28.0], "elements": "O Si O Si O O O Si Si Si Si O O O O O O O Si O O O O O O O O Si Si O O O Si Si Si Si O O O O O Si O Si Si O O Si O O O Si Si Si O O Si O O O O O O O O O O Si Si O O Si O O O O Hf O Hf O Hf O O O O O O O Hf O O O O Hf O Hf Hf Hf Hf Hf O O O O O O O O Hf Hf O O O O O O O O Hf Hf O O Hf O Hf O O Hf O Hf O Hf O O Hf O Hf O Hf Hf O Hf O O Hg O Hg Hg Hg O O O", "tags": "11100011011101111000110011011101001011001111000111100000000100000100000112211211111112122112122122112222121111211122211212222222211211212212112211111111", "positions_angstrom": [[6.128, 3.646, 12.138], [5.475, 1.528, 15.127], [6.802, 2.438, 10.072], [8.991, 2.382, 6.487], [5.299, 9.043, 7.386], [9.316, 6.219, 5.401], [4.97, 1.58, 16.635], [9.503, 1.356, 11.404], [4.609, 7.704, 7.969], [1.777, 2.971, 11.038], [6.734, 2.231, 11.687], [1.618, 9.992, 9.887], [9.418, 9.768, 7.748], [9.855, 0.068, 12.343], [6.881, 5.577, 9.686], [5.528, 6.187, 11.824], [4.227, 5.167, 9.776], [3.86, 3.095, 8.274], [1.38, 1.75, 6.846], [6.755, 5.609, 5.394], [2.254, 3.68, 12.393], [4.909, 7.577, 9.58], [10.026, 8.776, 5.4], [5.055, 3.831, 6.135], [6.027, 0.851, 12.038], [8.892, 0.894, 9.964], [8.08, 2.36, 7.841], [5.452, 6.13, 10.194], [6.092, 5.077, 12.884], [0.882, 6.71, 11.833], [10.437, 7.407, 7.599], [8.318, 2.15, 12.202], [5.292, 5.45, 6.067], [2.692, 6.386, 6.418], [2.548, 0.73, 9.48], [8.342, 5.941, 9.027], [5.12, 4.746, 14.16], [9.415, 5.857, 10.277], [0.071, 2.704, 6.759], [8.96, 0.892, 5.782], [1.905, 4.026, 9.798], [9.598, 9.229, 13.27], [0.282, 2.327, 11.2], [9.988, 7.161, 11.136], [9.948, 10.167, 6.25], [8.339, 5.241, 7.586], [8.464, 3.611, 5.568], [7.622, 1.464, 9.101], [7.391, 5.496, 13.732], [9.119, 7.959, 12.309], [4.317, 2.043, 14.121], [4.161, 2.634, 6.752], [5.199, 0.071, 7.901], [8.218, 5.172, 5.967], [0.951, 0.298, 6.248], [2.693, 2.35, 6.08], [10.4, 7.28, 5.968], [2.547, 5.174, 7.511], [3.906, 0.121, 8.879], [10.284, 8.341, 10.049], [8.208, 7.57, 8.868], [5.4, 6.366, 7.434], [3.919, 6.022, 5.384], [6.625, 0.3, 8.609], [1.715, 1.569, 8.409], [2.804, 1.722, 10.743], [4.995, 1.237, 6.775], [9.597, 8.398, 8.598], [3.162, 4.442, 8.839], [3.12, 7.67, 7.312], [1.366, 6.71, 5.566], [9.897, 4.931, 15.596], [9.183, 3.636, 14.932], [1.711, 10.085, 22.598], [1.712, 6.587, 22.602], [0.042, 5.979, 14.588], [4.569, 4.942, 18.368], [1.709, 3.084, 22.599], [7.152, 9.394, 16.145], [10.216, 6.518, 18.91], [4.318, 1.484, 18.453], [3.085, 3.547, 18.171], [5.718, 4.859, 16.754], [5.553, 6.626, 19.056], [7.896, 0.274, 17.325], [4.116, 4.837, 20.589], [5.338, 8.42, 16.517], [9.365, 4.842, 20.588], [2.862, 8.335, 22.174], [-0.055, 1.36, 16.833], [5.955, 10.502, 14.84], [9.369, 8.334, 20.589], [3.453, 6.459, 17.677], [2.858, 1.335, 22.171], [6.636, 1.337, 20.785], [1.409, 7.043, 13.696], [0.276, 10.085, 21.069], [5.526, 6.586, 21.073], [4.365, 8.195, 18.378], [9.437, 8.236, 18.366], [9.362, 1.341, 20.586], [1.391, 4.837, 20.784], [9.402, 10.089, 22.537], [9.4, 3.089, 22.538], [8.605, 5.462, 16.512], [9.404, 6.586, 22.544], [6.804, 2.484, 14.994], [8.56, 9.647, 14.487], [1.171, 10.058, 17.327], [9.415, 4.682, 18.425], [6.64, 4.838, 20.783], [2.418, 1.133, 17.748], [0.12, 3.066, 18.923], [3.281, 8.448, 13.15], [4.112, 1.336, 20.588], [6.963, 6.586, 22.602], [4.153, 10.088, 22.546], [0.333, 4.586, 16.893], [3.265, 3.759, 14.049], [8.107, 1.337, 22.17], [5.168, 10.137, 18.896], [4.153, 6.584, 22.542], [8.112, 8.336, 22.173], [1.396, 8.336, 20.783], [2.858, 4.834, 22.173], [6.96, 3.088, 22.6], [6.643, 8.335, 20.784], [5.522, 3.088, 21.072], [6.962, 10.085, 22.599], [9.095, 1.468, 18.392], [0.007, 8.577, 16.773], [5.524, 10.085, 21.074], [8.177, 3.16, 18.068], [10.409, 10.11, 18.911], [0.273, 3.087, 21.07], [2.855, 5.869, 14.407], [8.11, 4.837, 22.172], [1.387, 1.336, 20.782], [1.537, 2.894, 17.232], [0.275, 6.588, 21.073], [2.615, 9.004, 17.958], [7.073, 4.427, 15.455], [4.118, 8.342, 20.592], [4.15, 3.086, 22.541], [4.715, 10.013, 12.84], [7.804, 8.019, 17.401], [4.277, 6.973, 15.455], [8.95, 1.458, 14.857], [2.374, 9.106, 11.467], [0.544, 8.843, 13.887], [2.011, 3.147, 15.358], [5.437, 3.055, 19.025]]}, "run_times": ["melt and quench of 2 cells with the learned potential PET-MAD, 64 runs (152 atoms): 1,968 to 5,319 s each on 4 vCPUs (AMD EPYC, Intel Xeon).", "r²SCAN relaxation, 122 runs (152 atoms): 125 to 1,780 s each on 16 vCPUs (AMD EPYC, Intel Xeon).", "HSE06 single point, 4 runs (152 atoms): 335 to 426 s each on 16 vCPUs (AMD EPYC)."]}